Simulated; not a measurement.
{"material": "amorphous SiO₂/largely crystalline HfO₂ with an oxide layer of 75% P and 25% Ga", "family": "dipole layers between amorphous silica and largely crystalline hafnia", "design": {"dopant": "P", "codopant": "Ga", "share": 25}, "added_cations_1e14_per_cm2": {"Ga": 1.81, "P": 5.44}, "method": "Learned potentials made this structure. NEP89 quenched the two films, and PET-MAD relaxed them, and then, with every mass set to 25 u, melted the middle of the stack at 5000 K, held it at 3200 K for 4.5 ps, cooled it to 1400 K in 9 ps and then to 100 K, and relaxed it. r²SCAN at 500 eV (PAW, Γ point, dipole correction) then relaxed it for up to 12 steps, towards 0.12 eV/Å. Atoms tagged 0 stayed where the potentials put them, and those tagged 2 moved as one body. The undoped stacks' and crystalline oxides' values were calculated beforehand in the DFT code, with the same PAW files. A threshold shift is the vacuum step of a blank, which is the same stack with a layer of HfO₂, less this stack's. In trials with P alone, no chain of bonds joined the silica to the hafnia in 3 of 16 cells. The shift of such a cell is that of two separate faces with the oxide between them, and not of a bonded gate stack.", "check_against_measurements": "This method missed its check: for six elements, differences between mean shifts were 0.32 V off, where 0.25 was allowed and predicting no change gives 0.44. That supports a large change's direction, and not its size. The other quantities are unchecked. No measured shift was compared for Ga. No measured shift was compared for P.", "limits": "There is no silicon channel, gate metal or fixed charge, and the layer was put at the interface by hand. The potentials have no explicit long-range electrostatics. PET-MAD's energies favour large dipoles more than r²SCAN's do, so it probably exaggerates differences between layers. The slab's free faces can set its gap. The melt's height is fixed by an assumed volume for each oxide, which the added thickness mostly repeats.", "note": "This is one small glass. Its step scatters from glass to glass by 0.6 to 1.2 V, depending on the layer, so only the mean of many is a prediction. A state's shares are as the DFT code divides it among the atoms, and another division would give other shares.", "zero_of_the_shifts": "The blank only adds HfO₂ to HfO₂, which should shift nothing, yet its vacuum step lies 0.26 ± 0.05 V from that of the stack with no layer, for an unknown cause. So the zero of these shifts is unsure by about that much, and those from the blank were mostly more negative than the measured ones.", "threshold_shift_of_all_cells_V": {"mean": -0.287, "standard_error": 0.1, "cells": 124, "mean_from_the_stack_with_no_layer": -0.021}, "r2SCAN": {"vacuum_step_hafnia_less_silica_eV": 0.909, "slab_gap_eV": 3.062, "highest_filled_state_shares": {"Si": 0.0, "O": 0.96, "Hf": 0.04, "P": 0.0, "Ga": 0.0}, "lowest_empty_state_shares": {"Si": 0.18, "O": 0.67, "Hf": 0.02, "P": 0.03, "Ga": 0.1}, "threshold_shift_V": -2.704, "largest_force_left_eV_per_angstrom": 0.044, "dopants": {"Ga": {"effective_coordination_number": 3.91, "oxygen_bond_angstrom": 1.836, "share_of_its_oxygens_on_Si": 0.12, "share_of_its_oxygens_on_Hf": 0.5}, "P": {"effective_coordination_number": 3.88, "oxygen_bond_angstrom": 1.535, "share_of_its_oxygens_on_Si": 0.14, "share_of_its_oxygens_on_Hf": 0.64}}, "Si_O_Si_bridges": 46, "oxygens_on_one_Si": 4, "O_O_bonds": 0}, "structure_from_the_learned_potentials": {"cell_angstrom": [10.5, 10.5, 30.0], "elements": "Si O O Si O O Si O O O O O O O O O O O Si Si O Si O O O O Si Si O O Si O O Si Si O Si O Si Si O O O O Si Si O O O O O O O Si Si O O O Si Si Si O O Si O O O Si O O O Si O O O O Hf O O O O Hf O O O O Hf O O O O O O Hf O Hf O O Hf O O O O Hf Hf Hf Hf Hf O Hf Hf Hf Hf O Hf Hf Hf O Hf O O O O Hf O Hf O O O O O O O O O O Hf O O Hf O Hf O O P O O P O P O O P O O O P O O O Ga O P O O O O O Ga O", "tags": "00100110100011011001000010011011101100100111100001101101110010010111010111121121111211222212122221221222112121112122112211122111221212221122211211111111111111111111111111", "positions_angstrom": [[9.808, 4.388, 6.052], [6.827, 3.411, 7.846], [9.636, 6.809, 12.044], [0.954, 9.727, 6.499], [6.502, 7.398, 5.503], [4.802, 6.649, 9.972], [2.93, 4.452, 9.137], [2.878, 5.903, 8.408], [8.63, 7.49, 9.822], [0.759, 0.532, 5.514], [5.803, 4.938, 6.055], [9.678, 7.114, 7.507], [4.97, 5.497, 12.308], [3.753, 1.399, 11.594], [9.866, 4.404, 7.666], [3.081, 8.384, 9.228], [8.89, 1.31, 12.007], [4.779, 7.23, 7.34], [6.358, 0.833, 6.487], [7.784, 0.187, 12.433], [8.28, 4.0, 5.658], [10.03, 7.358, 5.944], [0.396, 3.266, 5.559], [7.738, 0.859, 7.386], [6.357, 4.399, 10.296], [0.888, 8.255, 5.818], [6.811, 3.658, 6.249], [10.008, 6.924, 10.489], [2.333, 9.766, 11.312], [4.859, 0.7, 7.203], [10.481, 4.113, 9.121], [2.89, 7.22, 11.647], [5.755, 2.892, 12.327], [3.263, 0.778, 7.638], [5.823, 3.386, 9.115], [3.091, 4.743, 10.735], [3.914, 7.117, 8.683], [10.159, 9.804, 7.521], [5.351, 1.621, 11.38], [6.037, 6.415, 6.698], [4.265, 3.652, 8.664], [0.571, 9.908, 16.258], [5.77, 1.934, 9.843], [1.541, 3.671, 8.942], [3.928, 6.048, 11.222], [0.844, 1.93, 6.364], [7.196, 6.24, 7.857], [6.655, 10.052, 5.506], [10.175, 5.834, 5.377], [0.982, 1.39, 10.968], [9.691, 3.054, 10.077], [2.39, 1.992, 6.927], [0.702, 7.991, 10.301], [2.489, 0.782, 10.756], [7.415, 8.677, 5.9], [10.219, 8.354, 14.0], [10.449, 5.5, 9.939], [3.013, 0.881, 9.233], [9.21, 0.554, 8.033], [8.287, 7.394, 8.275], [9.874, 1.568, 10.705], [6.299, 2.237, 5.642], [8.869, 8.301, 5.256], [2.24, 8.325, 10.626], [10.222, 1.77, 7.564], [8.411, 9.219, 12.223], [6.312, 0.369, 11.779], [6.111, 4.411, 11.903], [7.6, 8.695, 7.543], [9.225, 0.507, 9.644], [2.43, 9.941, 7.167], [9.053, 7.95, 13.012], [6.092, 5.324, 20.867], [2.149, 0.069, 18.435], [6.895, 6.022, 17.349], [6.335, 9.037, 24.733], [4.978, 5.678, 16.575], [7.539, 7.868, 19.745], [2.837, 9.04, 24.735], [10.021, 9.437, 18.934], [8.531, 2.793, 19.992], [10.102, 3.728, 19.584], [1.379, 4.024, 18.164], [4.582, 6.634, 22.73], [1.966, 8.418, 20.057], [5.789, 2.446, 20.172], [4.58, 2.636, 24.306], [9.834, 6.598, 24.691], [1.084, 9.359, 22.921], [2.834, 3.785, 24.744], [8.964, 7.941, 16.774], [6.331, 1.343, 24.677], [0.493, 5.678, 16.417], [2.834, 10.474, 23.201], [1.076, 1.388, 22.722], [6.336, 10.474, 23.204], [4.58, 1.384, 22.721], [4.711, 9.974, 19.204], [9.835, 10.478, 23.207], [9.835, 9.042, 24.739], [7.786, 0.246, 18.795], [4.585, 9.357, 22.915], [8.084, 1.387, 22.725], [4.586, 7.89, 24.311], [1.439, 6.535, 20.605], [6.281, 6.485, 19.23], [1.081, 2.636, 24.311], [4.556, 4.099, 20.313], [6.329, 3.785, 24.734], [0.96, 10.407, 20.144], [9.012, 9.804, 17.316], [8.953, 6.013, 16.771], [8.087, 7.89, 24.312], [6.374, 10.436, 21.123], [6.332, 5.225, 23.21], [2.832, 5.226, 23.217], [3.364, 8.853, 18.534], [9.194, 4.834, 18.275], [1.084, 7.892, 24.316], [9.832, 1.346, 24.682], [4.67, 7.287, 18.289], [3.333, 2.478, 19.88], [2.938, 5.287, 16.645], [9.834, 5.228, 23.218], [8.087, 6.636, 22.729], [2.274, 2.047, 18.2], [9.757, 10.358, 21.179], [3.613, 9.436, 16.541], [8.085, 4.11, 22.924], [8.088, 9.359, 22.919], [2.899, 5.29, 20.966], [2.834, 6.597, 24.688], [4.319, 7.326, 15.404], [2.83, 1.343, 24.672], [1.083, 4.112, 22.929], [6.337, 6.594, 24.682], [8.057, 9.616, 20.439], [2.762, 0.14, 21.126], [4.579, 4.107, 22.919], [8.082, 2.639, 24.311], [9.831, 3.787, 24.744], [4.568, 0.852, 20.616], [1.662, 6.442, 18.497], [1.08, 6.639, 22.734], [6.353, 10.489, 15.156], [2.813, 8.96, 14.216], [6.676, 2.384, 17.391], [3.946, 8.762, 15.238], [6.1, 5.717, 14.762], [7.425, 5.74, 14.092], [7.418, 4.926, 12.752], [7.769, 7.234, 13.76], [0.343, 0.921, 15.757], [7.403, 0.249, 14.056], [8.551, 5.185, 14.95], [6.989, 9.908, 16.356], [5.384, 2.389, 16.604], [10.361, 5.304, 20.813], [4.165, 1.869, 17.315], [9.404, 1.126, 16.237], [7.226, 1.986, 19.129], [5.627, 1.358, 15.361], [1.621, 5.371, 17.388], [4.905, 4.77, 18.534], [5.217, 9.549, 14.565], [0.647, 1.874, 19.453], [5.138, 3.708, 15.925], [1.317, 1.917, 16.34], [1.064, 9.39, 14.466], [0.599, 0.718, 14.238]]}, "structure_after_r2SCAN": {"cell_angstrom": [10.5, 10.5, 30.0], "elements": "Si O O Si O O Si O O O O O O O O O O O Si Si O Si O O O O Si Si O O Si O O Si Si O Si O Si Si O O O O Si Si O O O O O O O Si Si O O O Si Si Si O O Si O O O Si O O O Si O O O O Hf O O O O Hf O O O O Hf O O O O O O Hf O Hf O O Hf O O O O Hf Hf Hf Hf Hf O Hf Hf Hf Hf O Hf Hf Hf O Hf O O O O Hf O Hf O O O O O O O O O O Hf O O Hf O Hf O O P O O P O P O O P O O O P O O O Ga O P O O O O O Ga O", "tags": "00100110100011011001000010011011101100100111100001101101110010010111010111121121111211222212122221221222112121112122112211122111221212221122211211111111111111111111111111", "positions_angstrom": [[9.808, 4.388, 6.052], [6.827, 3.411, 7.846], [9.736, 6.936, 12.069], [0.954, 9.727, 6.499], [6.502, 7.398, 5.503], [4.814, 6.652, 9.957], [2.946, 4.466, 9.164], [2.878, 5.903, 8.408], [8.643, 7.508, 9.82], [0.759, 0.532, 5.514], [5.803, 4.938, 6.055], [9.678, 7.114, 7.507], [5.034, 5.574, 12.326], [3.82, 1.425, 11.597], [9.866, 4.404, 7.666], [3.109, 8.4, 9.216], [8.983, 1.388, 12.029], [4.779, 7.23, 7.34], [6.358, 0.833, 6.487], [7.89, 0.292, 12.544], [8.28, 4.0, 5.658], [10.03, 7.358, 5.944], [0.396, 3.266, 5.559], [7.738, 0.859, 7.386], [6.392, 4.44, 10.324], [0.888, 8.255, 5.818], [6.811, 3.658, 6.249], [10.036, 6.987, 10.504], [2.394, 9.795, 11.302], [4.859, 0.7, 7.203], [10.492, 4.159, 9.133], [2.912, 7.243, 11.632], [5.808, 2.971, 12.364], [3.263, 0.778, 7.638], [5.84, 3.42, 9.148], [3.144, 4.76, 10.753], [3.914, 7.117, 8.683], [10.159, 9.804, 7.521], [5.426, 1.676, 11.443], [6.037, 6.415, 6.698], [4.265, 3.652, 8.664], [0.838, 9.964, 16.473], [5.817, 1.976, 9.889], [1.549, 3.705, 8.957], [3.969, 6.076, 11.242], [0.844, 1.93, 6.364], [7.196, 6.24, 7.857], [6.655, 10.052, 5.506], [10.175, 5.834, 5.377], [1.037, 1.422, 10.947], [9.718, 3.082, 10.068], [2.39, 1.992, 6.927], [0.737, 8.038, 10.254], [2.549, 0.814, 10.767], [7.415, 8.677, 5.9], [10.422, 8.447, 14.049], [10.446, 5.548, 9.948], [3.047, 0.897, 9.23], [9.21, 0.554, 8.033], [8.287, 7.394, 8.275], [9.924, 1.602, 10.704], [6.299, 2.237, 5.642], [8.869, 8.301, 5.256], [2.272, 8.356, 10.619], [10.222, 1.77, 7.564], [8.535, 9.329, 12.343], [6.416, 0.456, 11.872], [6.194, 4.491, 11.959], [7.6, 8.695, 7.543], [9.252, 0.541, 9.645], [2.43, 9.941, 7.167], [9.212, 8.057, 13.104], [6.437, 5.61, 21.058], [2.456, 0.292, 18.673], [7.182, 6.194, 17.52], [6.709, 9.338, 24.972], [5.249, 5.922, 16.801], [7.86, 8.141, 19.912], [3.211, 9.341, 24.974], [10.356, 9.63, 19.188], [8.891, 3.028, 20.183], [10.45, 3.975, 19.795], [1.67, 4.219, 18.282], [4.956, 6.935, 22.97], [2.334, 8.653, 20.297], [6.146, 2.717, 20.398], [4.954, 2.938, 24.546], [10.207, 6.899, 24.931], [1.458, 9.66, 23.161], [3.208, 4.086, 24.984], [9.23, 8.061, 16.99], [6.705, 1.645, 24.917], [0.774, 5.918, 16.584], [3.208, 10.775, 23.44], [1.45, 1.69, 22.961], [6.71, 10.776, 23.444], [4.954, 1.685, 22.96], [5.046, 10.236, 19.445], [10.209, 10.779, 23.447], [10.209, 9.343, 24.979], [8.109, 0.451, 19.031], [4.959, 9.658, 23.155], [8.458, 1.689, 22.965], [4.959, 8.192, 24.55], [1.77, 6.781, 20.852], [6.62, 6.736, 19.413], [1.455, 2.937, 24.551], [4.899, 4.371, 20.556], [6.702, 4.086, 24.974], [1.321, 10.645, 20.418], [9.304, 9.917, 17.608], [9.209, 6.138, 16.9], [8.46, 8.192, 24.551], [6.738, 10.714, 21.356], [6.706, 5.526, 23.45], [3.206, 5.527, 23.456], [3.705, 9.116, 18.784], [9.526, 5.078, 18.466], [1.458, 8.194, 24.556], [10.206, 1.647, 24.921], [5.008, 7.548, 18.465], [3.693, 2.734, 20.07], [3.216, 5.602, 16.856], [10.208, 5.529, 23.457], [8.461, 6.938, 22.969], [2.602, 2.26, 18.429], [10.106, 10.62, 21.408], [3.832, 9.636, 16.754], [8.458, 4.412, 23.164], [8.462, 9.66, 23.158], [3.251, 5.565, 21.198], [3.208, 6.898, 24.927], [4.702, 7.595, 15.593], [3.204, 1.644, 24.912], [1.457, 4.413, 23.169], [6.711, 6.896, 24.921], [8.399, 9.85, 20.719], [3.123, 0.412, 21.357], [4.953, 4.409, 23.159], [8.456, 2.94, 24.551], [10.205, 4.088, 24.983], [4.929, 1.123, 20.863], [1.892, 6.63, 18.737], [1.454, 6.94, 22.973], [6.603, 10.723, 15.34], [3.028, 9.084, 14.436], [6.993, 2.635, 17.638], [4.191, 8.989, 15.448], [6.265, 5.82, 14.871], [7.579, 5.831, 14.19], [7.494, 5.014, 12.826], [7.929, 7.322, 13.825], [0.638, 1.0, 16.004], [7.583, 0.449, 14.156], [8.736, 5.31, 15.025], [7.274, 10.089, 16.488], [5.701, 2.614, 16.857], [10.709, 5.527, 21.049], [4.496, 2.025, 17.537], [9.716, 1.229, 16.522], [7.568, 2.196, 19.367], [5.993, 1.637, 15.576], [1.884, 5.612, 17.584], [5.182, 5.049, 18.773], [5.389, 9.875, 14.76], [1.013, 2.12, 19.708], [5.392, 3.933, 16.21], [1.636, 1.981, 16.554], [1.246, 9.45, 14.678], [0.825, 0.791, 14.473]]}, "run_times": ["melt and quench of 2 cells with the learned potential PET-MAD, 64 runs (170 atoms): 2,056 to 5,456 s each on 4 vCPUs (AMD EPYC, Intel Xeon).", "r²SCAN relaxation, 127 runs (170 atoms): 117 to 1,226 s each on 16 vCPUs (AMD EPYC, Intel Xeon).", "HSE06 single point, 4 runs (170 atoms): 515 to 1,251 s each on 16 vCPUs (AMD EPYC, Intel Xeon)."]}